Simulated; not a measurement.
{"formula": "PrCoGe3", "space_group": "I4mm", "property": "optical response and colour of a metal", "method": {"name": "r²SCAN", "program": "our DFT code", "known_error": "In our tests on 21 metals, its reflectance near 633 nm missed the measured one by 4 percentage points in the median, but by 19 to 28 in copper, TiN and AuAl₂, and in an earlier test by 38 in VN."}, "notes": ["The spectrum is that of independent particles, without local fields or spin–orbit coupling. The free electrons' damping isn't calculated, but taken as 0.1 eV. The transitions between bands are smeared by 0.1 eV, and their lifetimes, which would smooth peaks and dips, are left out.", "A reflectance is a flat surface's at normal incidence, and the colour is that of its mirror reflection in daylight. They and ε are means over polarisations. The film is free-standing and has that mean ε, and the sunlight is AM1.5G. The sphere is far smaller than the wavelength, and a value for a range is a mean over photon energy.", "The 4f electrons of Pr are held in the core, so every transition from or to them is missing.", "The lowest plasmon is taken as the first energy at which ε₁ rises through zero with an ε₂ under 2, or under 5 if that zero is sharp. The strongest peak of energy loss can lie far higher. Over 8 eV ε₁ often grazes zero, so the plasmon can be many eV wide, and another zero could have counted. Its energy hasn't been tested against measurement.", "The remaining notes are on the crystal's structure and ground state.", "Pr is calculated as trivalent, with its 4f electrons held in the core, so their moment and levels are left out. Its PAW file is pslibrary's, regenerated with an added f projector that was set by agreement with VASP."], "caution": "The crystal's structure or ground state is in some doubt; see the notes after the results.", "values": {"unscreened_plasma_energy_of_free_electrons_eV": 3.54, "least_unscreened_plasma_energy_over_polarisations_eV": 3.45, "polarisation_of_plasmon_and_onset": "none, as they are those of the mean ε", "lowest_plasmon_eV": 16.03, "interband_onset_eV": null, "reflectance_percent": {"450 nm": 52, "550 nm": 59, "633 nm": 58, "650 nm": 58}, "permittivity_at_633_nm": {"ε1": 3.1, "ε2": 29}, "interband_ε2": {"0.5 eV": 35, "0.75 eV": 41, "1 eV": 22, "1.25 eV": 33, "1.5 eV": 40, "2 eV": 28, "3 eV": 16, "5 eV": 11}, "colour_CIELAB": {"L*": 81, "a*": -1, "b*": 5, "C*": 5}, "sunlight_absorbed_by_an_opaque_piece_percent": 42, "daylight_through_a_10_nm_film_percent": 17, "width_of_hyperbolic_range_eV": 0.0, "absorption_of_a_small_sphere_in_water_um2_per_um3": {"400 to 700 nm": 12, "700 to 1350 nm": 3.4}, "mean_interband_ε2_from_800_to_2500_nm": 34}, "structure": {"cell": {"a": 4.315, "c": 9.836}, "sites": [["Pr", "2a", 0, 0, 0], ["Co", "2a", 0, 0, 0.3337], ["Ge", "2a", 0, 0, 0.5655], ["Ge", "4b", 0, 0.5, 0.2416]], "relaxed_in": "r²SCAN", "starting_structure": "a calculated one from the Materials Project"}, "ground_state": {"method": "r²SCAN", "program": "our DFT code", "energy_above_hull_meV_per_atom": 0, "magnetic_order_without_4f_moments": "none"}, "notes_on_the_results": {"notes": ["The free electrons' plasma energy is 3.54 eV (3.6 across c and 3.5 along c). The mean ε₁ first rises through zero at 0.50 eV, but with an ε₂ of 45 that is too damped to count as a plasmon. The lowest zero that is sharp, or has little loss, is the plasmon at 16.03 eV.", "Up to 8 eV, the mean ε₂ of the transitions between bands has local peaks of 45 at 0.6 eV and 40 at 1.5 eV. It is already over 1 at 0.3 eV, the lowest energy that is looked at, so no onset is given. A clear window, in which it stays under 1 just above the plasmon, is looked for only where the plasmon lies under 5 eV.", "At 633 nm, depending on the polarisation, it reflects 59% across c and 55% along c, a contrast of 4 points.", "The absorption of a small sphere of it in water has no strong, clear peak between 0.5 and 5 eV, but rises to 47 μm² per μm³ by 5 eV. The sphere's plasmon needs ε₁ near −3.5 and a small ε₂.", "From 3.52 eV to 3.93 eV, ε₁ is negative for one polarisation and positive for another, and that is the widest of several such stretches. But to count as hyperbolic it has to be larger in size than ε₂ in both, and no such range is 0.05 eV wide. Within that stretch it comes nearest at 3.55 eV, where ε is −1.1 + 20i across c and 0.76 + 16i along c.", "The remaining notes are on the crystal's structure and ground state.", "Learned potentials relaxed some other structures of this formula and put them higher, and DFT didn't calculate them, so one may still be lower."]}, "run_times": {"this_property": ["Our DFT code, r²SCAN single point with independent-particle optics (5 atoms, 600 k-points, 38 empty bands): 5.2 min on 4 vCPUs (AMD EPYC)."]}}